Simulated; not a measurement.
{"material": "amorphous Al₀.₉Sm₀.₁O₁.₅ on GaN", "family": "amorphous insulators on GaN and silicon carbide", "design": {"channel": "GaN", "host": "Al", "guest": "Sm", "share": 0.1, "nitrogen": 0}, "what": "one periodic stack of amorphous Al₀.₉Sm₀.₁O₁.₅ and GaN(0001), with two interfaces", "formula": "Al45Ga120Sm5H18N120O84", "method": "Quenched from the melt with the learned potential PET-MAD, and partly relaxed in r²SCAN (our DFT code) with the channel's inner planes held. The barriers use this stack's line-up, HSE06 edges for the channel, and dielectric-dependent PBE0 edges for the vibrating glass. The channel is two mirrored halves, whose backs are capped with hydrogen and face each other across a gap.", "check_against_measurements": {"summary": "Barriers for holes were compared with 18 photoemission values from three groups, mostly of simple oxides on GaN. A change of insulator within one group's values was 0.63 eV off, against 1.03 eV for predicting no change, but among the metal oxides alone it was hardly better than predicting no change. Barriers for electrons failed the same check (1.6 eV off, no better than no change), and oxynitrides, the interface's own dipole and the other properties are unchecked.", "properties": {"barrier for holes": {"bar": "missed, with an error in a change of 0.63 eV, where 0.5 was allowed and predicting no change gives 1.03", "least_change_taken_as_resolved": "0.65 eV"}}, "failed": {"barrier for electrons": "an error in a change of 1.63 eV, against a bar of 0.50 and 1.60 for predicting no change"}}, "known_limit": "Against 12 measured cases on GaN and SiC, ten of this method's conduction edges were within about 0.8 eV, as often high as low. MgO's was about 3 eV too low, and that of an oxide of Al and Ti 1.5 eV too high. So a change in the barrier for electrons between insulators was no better than predicting none. Where our DFT code holds a lanthanide's 4f shell in the core, it uses pslibrary's PAW files with an added f projector. That projector was set by agreement with VASP, so a repeat in VASP isn't wholly independent.", "caveats": ["The learned potential treated Sm as Y. DFT has Sm with its 4f shell in the core, so the edges leave out any 4f levels.", "By our own rule, a cell is partly crystallised if its cations' strongest Bragg peak is over half a perfect crystal's. Glassy ones have 0.15 to 0.4 of it, and some lie between.", "The hybrid's gaps of these glasses can miss those of real films by about 2 eV either way. Silica's is 9.9 eV against a measured 8.9 (Afanas'ev and Stesmans, 2000), and MgO's barriers on GaN are 2.3 eV for holes and 0.1 for electrons, against a measured 1.2 and 2.8 (Supardan and colleagues, 2019)."], "against_photoemission": "This very pair wasn't compared. In the check's Al₂O₃ on GaN, the insulator's conduction edge over the channel's valence edge is 0.13 eV above the median of 3 series of measurements (whose values span 0.8 eV), and the barrier for holes is within 0.1 eV of the median of 2 series of measurements (whose values span 0.8 eV). This design may miss by another amount.", "quench_ps": 13.8, "partly_crystallised": false, "strongest_bragg_peak_of_the_cations": 0.258, "barriers_ev": {"electrons": 2.577, "holes": 1.363}, "r2scan_gap_at_one_k_point_ev": 2.098, "largest_force_left_ev_angstrom": 0.056, "structure_from_learned_potential": {"lattice_angstrom": [[9.567, 5.524, 0.0], [-9.567, 5.524, 0.0], [0.0, 0.0, 45.455]], "sites_fractional": [["Ga", 0.9999, 0.5018, 0.6166], ["Ga", 0.17, 0.8342, 0.6155], ["Ga", 0.9966, 0.9934, 0.6175], ["Ga", 0.1638, 0.3375, 0.6207], ["Ga", 0.3334, 0.67, 0.6169], ["Ga", 0.3286, 0.1658, 0.6179], ["Ga", 0.5011, 0.4946, 0.6183], ["Ga", 0.6649, 0.8277, 0.6166], ["Ga", 0.5043, 0.0006, 0.6158], ["Ga", 0.668, 0.3316, 0.6157], ["Ga", 0.8328, 0.6646, 0.6143], ["Ga", 0.8315, 0.1636, 0.6151], ["N", 0.1665, 0.6664, 0.6025], ["N", 0.3371, 0.0033, 0.6028], ["N", 0.1606, 0.1677, 0.6045], ["N", 0.3349, 0.5008, 0.6052], ["N", 0.5006, 0.8315, 0.6024], ["N", 0.4978, 0.3283, 0.6034], ["N", 0.6627, 0.6622, 0.6024], ["N", 0.8321, 0.9958, 0.6035], ["N", 0.6663, 0.1661, 0.6017], ["N", 0.8333, 0.4986, 0.6017], ["N", 0.0017, 0.8312, 0.6021], ["N", 0.9994, 0.3325, 0.6033], ["Ga", 0.1665, 0.6665, 0.5597], ["Ga", 0.3343, 0.0013, 0.56], ["Ga", 0.1656, 0.1674, 0.561], ["Ga", 0.3335, 0.4997, 0.5611], ["Ga", 0.4999, 0.8327, 0.5598], ["Ga", 0.4995, 0.3325, 0.5603], ["Ga", 0.6653, 0.6657, 0.5598], ["Ga", 0.8334, 0.9992, 0.5601], ["Ga", 0.6664, 0.1667, 0.5593], ["Ga", 0.8336, 0.4996, 0.5594], ["Ga", 0.0005, 0.8334, 0.5595], ["Ga", 0.001, 0.3334, 0.5604], ["N", 0.0, 0.5, 0.546], ["N", 0.1667, 0.8333, 0.546], ["N", 0.0, 0.0, 0.546], ["N", 0.1667, 0.3333, 0.546], ["N", 0.3333, 0.6667, 0.546], ["N", 0.3333, 0.1667, 0.546], ["N", 0.5, 0.5, 0.546], ["N", 0.6667, 0.8333, 0.546], ["N", 0.5, 0.0, 0.546], ["N", 0.6667, 0.3333, 0.546], ["N", 0.8333, 0.6667, 0.546], ["N", 0.8333, 0.1667, 0.546], ["Ga", 0.0, 0.5, 0.503], ["Ga", 0.1667, 0.8333, 0.503], ["Ga", 0.0, 0.0, 0.503], ["Ga", 0.1667, 0.3333, 0.503], ["Ga", 0.3333, 0.6667, 0.503], ["Ga", 0.3333, 0.1667, 0.503], ["Ga", 0.5, 0.5, 0.503], ["Ga", 0.6667, 0.8333, 0.503], ["Ga", 0.5, 0.0, 0.503], ["Ga", 0.6667, 0.3333, 0.503], ["Ga", 0.8333, 0.6667, 0.503], ["Ga", 0.8333, 0.1667, 0.503], ["N", 0.1667, 0.6667, 0.4889], ["N", 0.3333, 1.0, 0.4889], ["N", 0.1667, 0.1667, 0.4889], ["N", 0.3333, 0.5, 0.4889], ["N", 0.5, 0.8333, 0.4889], ["N", 0.5, 0.3333, 0.4889], ["N", 0.6667, 0.6667, 0.4889], ["N", 0.8333, 1.0, 0.4889], ["N", 0.6667, 0.1667, 0.4889], ["N", 0.8333, 0.5, 0.4889], ["N", 0.0, 0.8333, 0.4889], ["N", 1.0, 0.3333, 0.4889], ["Ga", 0.1667, 0.6667, 0.4458], ["Ga", 0.3333, 1.0, 0.4458], ["Ga", 0.1667, 0.1667, 0.4458], ["Ga", 0.3333, 0.5, 0.4458], ["Ga", 0.5, 0.8333, 0.4458], ["Ga", 0.5, 0.3333, 0.4458], ["Ga", 0.6667, 0.6667, 0.4458], ["Ga", 0.8333, 1.0, 0.4458], ["Ga", 0.6667, 0.1667, 0.4458], ["Ga", 0.8333, 0.5, 0.4458], ["Ga", 0.0, 0.8333, 0.4458], ["Ga", 1.0, 0.3333, 0.4458], ["N", 0.0, 0.5, 0.4318], ["N", 0.1667, 0.8333, 0.4318], ["N", 0.0, 0.0, 0.4318], ["N", 0.1667, 0.3333, 0.4318], ["N", 0.3333, 0.6667, 0.4318], ["N", 0.3333, 0.1667, 0.4318], ["N", 0.5, 0.5, 0.4318], ["N", 0.6667, 0.8333, 0.4318], ["N", 0.5, 0.0, 0.4318], ["N", 0.6667, 0.3333, 0.4318], ["N", 0.8333, 0.6667, 0.4318], ["N", 0.8333, 0.1667, 0.4318], ["Ga", 0.0, 0.5, 0.3887], ["Ga", 0.1667, 0.8333, 0.3887], ["Ga", 0.0, 0.0, 0.3887], ["Ga", 0.1667, 0.3333, 0.3887], ["Ga", 0.3333, 0.6667, 0.3887], ["Ga", 0.3333, 0.1667, 0.3887], ["Ga", 0.5, 0.5, 0.3887], ["Ga", 0.6667, 0.8333, 0.3887], ["Ga", 0.5, 0.0, 0.3887], ["Ga", 0.6667, 0.3333, 0.3887], ["Ga", 0.8333, 0.6667, 0.3887], ["Ga", 0.8333, 0.1667, 0.3887], ["N", 0.1667, 0.6667, 0.3746], ["N", 0.3333, 1.0, 0.3746], ["N", 0.1667, 0.1667, 0.3746], ["N", 0.3333, 0.5, 0.3746], ["N", 0.5, 0.8333, 0.3746], ["N", 0.5, 0.3333, 0.3746], ["N", 0.6667, 0.6667, 0.3746], ["N", 0.8333, 1.0, 0.3746], ["N", 0.6667, 0.1667, 0.3746], ["N", 0.8333, 0.5, 0.3746], ["N", 0.0, 0.8333, 0.3746], ["N", 1.0, 0.3333, 0.3746], ["H", 0.3333, 1.0, 0.3522], ["H", 0.1667, 0.1667, 0.3522], ["H", 0.3333, 0.5, 0.3522], ["H", 0.5, 0.8333, 0.3522], ["H", 0.6667, 0.6667, 0.3522], ["H", 0.6667, 0.1667, 0.3522], ["H", 0.8333, 0.5, 0.3522], ["H", 0.0, 0.8333, 0.3522], ["H", 1.0, 0.3333, 0.3522], ["Ga", 1.0, 0.5007, 0.9985], ["Ga", 0.1701, 0.8367, 0.0005], ["Ga", 0.9999, 0.0018, 0.9989], ["Ga", 0.1696, 0.3317, 0.0015], ["Ga", 0.3388, 0.663, 0.999], ["Ga", 0.3317, 0.1654, 0.9995], ["Ga", 0.5036, 0.4984, 0.0028], ["Ga", 0.6728, 0.8302, 0.0011], ["Ga", 0.5013, 0.9978, 0.001], ["Ga", 0.6722, 0.3309, 0.0014], ["Ga", 0.8332, 0.6581, 0.0008], ["Ga", 0.8331, 0.1602, 0.9993], ["N", 0.1715, 0.6675, 0.0125], ["N", 0.3355, 0.001, 0.0141], ["N", 0.1665, 0.1639, 0.0148], ["N", 0.3353, 0.4983, 0.0153], ["N", 0.5035, 0.8305, 0.0133], ["N", 0.5013, 0.3288, 0.0135], ["N", 0.6698, 0.6641, 0.0157], ["N", 0.8351, 0.9982, 0.0149], ["N", 0.6686, 0.1619, 0.015], ["N", 0.8365, 0.4965, 0.0157], ["N", 0.9996, 0.8325, 0.0125], ["N", 0.9998, 0.332, 0.0121], ["Ga", 0.1674, 0.6665, 0.0564], ["Ga", 0.3337, 0.0005, 0.0572], ["Ga", 0.1665, 0.1659, 0.0573], ["Ga", 0.3335, 0.5003, 0.0577], ["Ga", 0.5004, 0.8328, 0.0568], ["Ga", 0.5, 0.3321, 0.057], ["Ga", 0.6674, 0.6667, 0.0579], ["Ga", 0.8339, 0.0002, 0.0573], ["Ga", 0.6673, 0.1659, 0.0574], ["Ga", 0.834, 0.4996, 0.0577], ["Ga", 0.9997, 0.8336, 0.0565], ["Ga", 0.9994, 0.3332, 0.0563], ["N", 0.0, 0.5, 0.0712], ["N", 0.1667, 0.8333, 0.0712], ["N", 0.0, 0.0, 0.0712], ["N", 0.1667, 0.3333, 0.0712], ["N", 0.3333, 0.6667, 0.0712], ["N", 0.3333, 0.1667, 0.0712], ["N", 0.5, 0.5, 0.0712], ["N", 0.6667, 0.8333, 0.0712], ["N", 0.5, 0.0, 0.0712], ["N", 0.6667, 0.3333, 0.0712], ["N", 0.8333, 0.6667, 0.0712], ["N", 0.8333, 0.1667, 0.0712], ["Ga", 0.0, 0.5, 0.1143], ["Ga", 0.1667, 0.8333, 0.1143], ["Ga", 0.0, 0.0, 0.1143], ["Ga", 0.1667, 0.3333, 0.1143], ["Ga", 0.3333, 0.6667, 0.1143], ["Ga", 0.3333, 0.1667, 0.1143], ["Ga", 0.5, 0.5, 0.1143], ["Ga", 0.6667, 0.8333, 0.1143], ["Ga", 0.5, 0.0, 0.1143], ["Ga", 0.6667, 0.3333, 0.1143], ["Ga", 0.8333, 0.6667, 0.1143], ["Ga", 0.8333, 0.1667, 0.1143], ["N", 0.1667, 0.6667, 0.1284], ["N", 0.3333, 1.0, 0.1284], ["N", 0.1667, 0.1667, 0.1284], ["N", 0.3333, 0.5, 0.1284], ["N", 0.5, 0.8333, 0.1284], ["N", 0.5, 0.3333, 0.1284], ["N", 0.6667, 0.6667, 0.1284], ["N", 0.8333, 1.0, 0.1284], ["N", 0.6667, 0.1667, 0.1284], ["N", 0.8333, 0.5, 0.1284], ["N", 0.0, 0.8333, 0.1284], ["N", 1.0, 0.3333, 0.1284], ["Ga", 0.1667, 0.6667, 0.1714], ["Ga", 0.3333, 1.0, 0.1714], ["Ga", 0.1667, 0.1667, 0.1714], ["Ga", 0.3333, 0.5, 0.1714], ["Ga", 0.5, 0.8333, 0.1714], ["Ga", 0.5, 0.3333, 0.1714], ["Ga", 0.6667, 0.6667, 0.1714], ["Ga", 0.8333, 1.0, 0.1714], ["Ga", 0.6667, 0.1667, 0.1714], ["Ga", 0.8333, 0.5, 0.1714], ["Ga", 0.0, 0.8333, 0.1714], ["Ga", 1.0, 0.3333, 0.1714], ["N", 0.0, 0.5, 0.1855], ["N", 0.1667, 0.8333, 0.1855], ["N", 0.0, 0.0, 0.1855], ["N", 0.1667, 0.3333, 0.1855], ["N", 0.3333, 0.6667, 0.1855], ["N", 0.3333, 0.1667, 0.1855], ["N", 0.5, 0.5, 0.1855], ["N", 0.6667, 0.8333, 0.1855], ["N", 0.5, 0.0, 0.1855], ["N", 0.6667, 0.3333, 0.1855], ["N", 0.8333, 0.6667, 0.1855], ["N", 0.8333, 0.1667, 0.1855], ["Ga", 0.0, 0.5, 0.2285], ["Ga", 0.1667, 0.8333, 0.2285], ["Ga", 0.0, 0.0, 0.2285], ["Ga", 0.1667, 0.3333, 0.2285], ["Ga", 0.3333, 0.6667, 0.2285], ["Ga", 0.3333, 0.1667, 0.2285], ["Ga", 0.5, 0.5, 0.2285], ["Ga", 0.6667, 0.8333, 0.2285], ["Ga", 0.5, 0.0, 0.2285], ["Ga", 0.6667, 0.3333, 0.2285], ["Ga", 0.8333, 0.6667, 0.2285], ["Ga", 0.8333, 0.1667, 0.2285], ["N", 0.1667, 0.6667, 0.2426], ["N", 0.3333, 1.0, 0.2426], ["N", 0.1667, 0.1667, 0.2426], ["N", 0.3333, 0.5, 0.2426], ["N", 0.5, 0.8333, 0.2426], ["N", 0.5, 0.3333, 0.2426], ["N", 0.6667, 0.6667, 0.2426], ["N", 0.8333, 1.0, 0.2426], ["N", 0.6667, 0.1667, 0.2426], ["N", 0.8333, 0.5, 0.2426], ["N", 0.0, 0.8333, 0.2426], ["N", 1.0, 0.3333, 0.2426], ["H", 0.3333, 1.0, 0.2651], ["H", 0.1667, 0.1667, 0.2651], ["H", 0.3333, 0.5, 0.2651], ["H", 0.5, 0.8333, 0.2651], ["H", 0.6667, 0.6667, 0.2651], ["H", 0.6667, 0.1667, 0.2651], ["H", 0.8333, 0.5, 0.2651], ["H", 0.0, 0.8333, 0.2651], ["H", 1.0, 0.3333, 0.2651], ["O", 0.7457, 0.2943, 0.855], ["Al", 0.6372, 0.3564, 0.84], ["Al", 0.1583, 0.9866, 0.6714], ["O", 0.6963, 0.3088, 0.9624], ["O", 0.8826, 0.9064, 0.7121], ["O", 0.9947, 0.044, 0.9592], ["O", 0.1975, 0.5136, 0.8704], ["O", 0.0695, 0.2256, 0.9115], ["O", 0.263, 0.2991, 0.7396], ["O", 0.968, 0.2074, 0.7548], ["O", 0.9932, 0.534, 0.9589], ["O", 0.7026, 0.3519, 0.6564], ["Al", 0.5435, 0.69, 0.6869], ["O", 0.8004, 0.1591, 0.6555], ["Al", 0.356, 0.0775, 0.7201], ["O", 0.3497, 0.9698, 0.9088], ["O", 0.7728, 0.0847, 0.7083], ["Al", 0.2002, 0.7218, 0.8223], ["O", 0.662, 0.9342, 0.916], ["Al", 0.8465, 0.2325, 0.7321], ["Al", 0.9622, 0.6938, 0.7781], ["O", 0.1551, 0.7387, 0.8588], ["O", 0.8804, 0.748, 0.8052], ["Al", 0.2589, 0.917, 0.7728], ["O", 0.466, 0.084, 0.8561], ["Al", 0.0886, 0.6919, 0.9401], ["O", 0.715, 0.8183, 0.9613], ["Al", 0.4087, 0.2888, 0.7547], ["Al", 0.3491, 0.8619, 0.6735], ["Al", 0.8269, 0.1922, 0.8458], ["O", 0.5779, 0.4564, 0.7569], ["Al", 0.9597, 0.5635, 0.7091], ["Al", 0.6156, 0.1442, 0.8769], ["O", 0.8705, 0.9596, 0.8065], ["O", 0.6575, 0.5103, 0.8237], ["Al", 0.7438, 0.929, 0.725], ["Sm", 0.806, 0.4544, 0.9255], ["O", 0.9898, 0.9403, 0.6574], ["O", 0.3583, 0.0945, 0.7597], ["O", 0.2065, 0.6795, 0.9171], ["O", 0.9777, 0.59, 0.7477], ["Al", 0.2127, 0.5407, 0.6801], ["O", 0.6697, 0.6486, 0.7005], ["O", 0.8059, 0.6502, 0.6542], ["O", 0.2994, 0.1127, 0.8229], ["O", 0.3608, 0.6473, 0.9586], ["O", 0.5684, 0.3952, 0.8726], ["O", 0.9716, 0.4394, 0.8967], ["Al", 0.1114, 0.6072, 0.8851], ["O", 0.5923, 0.6762, 0.7911], ["O", 0.3171, 0.6965, 0.6577], ["O", 0.3869, 0.3525, 0.7935], ["Al", 0.2623, 0.0093, 0.935], ["O", 0.7082, 0.7995, 0.8534], ["O", 0.7208, 0.2308, 0.7538], ["Al", 0.5538, 0.5034, 0.7938], ["Al", 0.7735, 0.8015, 0.783], ["O", 0.4631, 0.7739, 0.8801], ["O", 0.5166, 0.9765, 0.6563], ["Al", 0.6727, 0.6501, 0.9474], ["O", 0.669, 0.8295, 0.6578], ["O", 0.2534, 0.2686, 0.8592], ["O", 0.5178, 0.4667, 0.6586], ["Al", 0.1537, 0.6169, 0.7511], ["O", 0.8288, 0.1912, 0.8074], ["Al", 0.0393, 0.0873, 0.8852], ["O", 0.3746, 0.555, 0.695], ["Al", 0.8852, 0.8463, 0.837], ["O", 0.5028, 0.0051, 0.9602], ["O", 0.9067, 0.3664, 0.7058], ["O", 0.0343, 0.9726, 0.8569], ["O", 0.1771, 0.3774, 0.6611], ["O", 0.5119, 0.5192, 0.9619], ["O", 0.7958, 0.1156, 0.9588], ["Al", 0.6823, 0.4923, 0.6728], ["O", 0.1769, 0.8532, 0.9587], ["O", 0.9791, 0.7449, 0.6998], ["Sm", 0.4258, 0.8288, 0.9253], ["Al", 0.2562, 0.241, 0.8204], ["Al", 0.6481, 0.8821, 0.8781], ["Al", 0.8476, 0.3297, 0.6696], ["Al", 0.8725, 0.7613, 0.8984], ["O", 0.1723, 0.0168, 0.7096], ["O", 0.2071, 0.8693, 0.6558], ["O", 0.297, 0.7882, 0.7593], ["O", 0.1163, 0.2311, 0.7985], ["O", 0.3582, 0.4332, 0.9112], ["O", 0.6662, 0.2115, 0.9116], ["Al", 0.1515, 0.1792, 0.9407], ["Al", 0.6681, 0.9935, 0.6759], ["O", 0.8253, 0.714, 0.7534], ["O", 0.3771, 0.9483, 0.7057], ["O", 0.2015, 0.5001, 0.7633], ["O", 0.7663, 0.4918, 0.7062], ["O", 0.1721, 0.0665, 0.9099], ["Al", 0.0675, 0.3507, 0.8871], ["Al", 0.6597, 0.1462, 0.9466], ["O", 0.7117, 0.9007, 0.7617], ["O", 0.8476, 0.694, 0.8625], ["O", 0.3414, 0.6867, 0.8222], ["O", 0.1456, 0.6031, 0.7084], ["Al", 0.6776, 0.1773, 0.7886], ["Al", 0.858, 0.789, 0.6805], ["Al", 0.1555, 0.3281, 0.7633], ["O", 0.2076, 0.3403, 0.9616], ["O", 0.997, 0.4865, 0.6568], ["Al", 0.9329, 0.1259, 0.7915], ["O", 0.7958, 0.6122, 0.9617], ["O", 0.0879, 0.8668, 0.7617], ["O", 0.8921, 0.933, 0.9059], ["Al", 0.0157, 0.8734, 0.7276], ["O", 0.9752, 0.6926, 0.913], ["O", 0.4704, 0.5485, 0.8558], ["Al", 0.3523, 0.4893, 0.9458], ["Al", 0.3695, 0.6304, 0.8566], ["Sm", 0.3246, 0.3318, 0.6905], ["O", 0.2841, 0.8983, 0.8109], ["Sm", 0.4783, 0.7956, 0.7829], ["Al", 0.6571, 0.6073, 0.8578], ["O", 0.4474, 0.2588, 0.7154], ["O", 0.5862, 0.2488, 0.808], ["O", 0.5388, 0.0077, 0.7963], ["O", 0.9757, 0.2085, 0.8621], ["O", 0.2843, 0.153, 0.6577], ["Al", 0.8167, 0.9768, 0.9389], ["Al", 0.4038, 0.3933, 0.8779], ["Al", 0.7071, 0.5697, 0.732], ["Sm", 0.2387, 0.9756, 0.866], ["O", 0.5819, 0.8456, 0.705], ["Al", 0.4374, 0.0745, 0.8171], ["O", 0.6978, 0.6409, 0.9099], ["O", 0.0685, 0.6421, 0.7973], ["O", 0.2904, 0.1464, 0.9591], ["O", 0.6891, 0.0444, 0.8626]]}, "structure_after_r2scan": {"lattice_angstrom": [[9.567, 5.524, 0.0], [-9.567, 5.524, 0.0], [0.0, 0.0, 45.455]], "sites_fractional": [["Ga", 0.0015, 0.5031, 0.6161], ["Ga", 0.1693, 0.8346, 0.6156], ["Ga", 0.9974, 0.9954, 0.6178], ["Ga", 0.1642, 0.3388, 0.62], ["Ga", 0.3345, 0.6719, 0.6164], ["Ga", 0.3285, 0.1655, 0.6183], ["Ga", 0.5016, 0.4953, 0.6185], ["Ga", 0.6655, 0.8293, 0.617], ["Ga", 0.5045, 0.0019, 0.6156], ["Ga", 0.6689, 0.3331, 0.6162], ["Ga", 0.8333, 0.6662, 0.6149], ["Ga", 0.8324, 0.1653, 0.6154], ["N", 0.1672, 0.668, 0.6021], ["N", 0.3369, 0.0034, 0.6029], ["N", 0.1614, 0.1688, 0.6044], ["N", 0.3362, 0.5024, 0.6049], ["N", 0.5021, 0.8335, 0.6023], ["N", 0.4984, 0.3285, 0.6036], ["N", 0.6634, 0.6636, 0.6026], ["N", 0.8327, 0.9973, 0.6036], ["N", 0.6672, 0.1677, 0.6019], ["N", 0.8342, 0.5005, 0.6019], ["N", 0.0018, 0.8326, 0.6023], ["N", 0.9994, 0.3333, 0.6029], ["Ga", 0.1666, 0.6668, 0.5596], ["Ga", 0.3343, 0.0013, 0.5601], ["Ga", 0.1657, 0.1675, 0.5611], ["Ga", 0.3338, 0.5, 0.5611], ["Ga", 0.5003, 0.8331, 0.5598], ["Ga", 0.4995, 0.3324, 0.5605], ["Ga", 0.6654, 0.6659, 0.56], ["Ga", 0.8335, 0.9994, 0.5603], ["Ga", 0.6665, 0.167, 0.5595], ["Ga", 0.8337, 0.5, 0.5596], ["Ga", 0.0004, 0.8334, 0.5597], ["Ga", 0.0008, 0.3334, 0.5602], ["N", 0.0, 0.5, 0.546], ["N", 0.1667, 0.8333, 0.546], ["N", 0.0, 0.0, 0.546], ["N", 0.1667, 0.3333, 0.546], ["N", 0.3333, 0.6667, 0.546], ["N", 0.3333, 0.1667, 0.546], ["N", 0.5, 0.5, 0.546], ["N", 0.6667, 0.8333, 0.546], ["N", 0.5, 0.0, 0.546], ["N", 0.6667, 0.3333, 0.546], ["N", 0.8333, 0.6667, 0.546], ["N", 0.8333, 0.1667, 0.546], ["Ga", 0.0, 0.5, 0.503], ["Ga", 0.1667, 0.8333, 0.503], ["Ga", 0.0, 0.0, 0.503], ["Ga", 0.1667, 0.3333, 0.503], ["Ga", 0.3333, 0.6667, 0.503], ["Ga", 0.3333, 0.1667, 0.503], ["Ga", 0.5, 0.5, 0.503], ["Ga", 0.6667, 0.8333, 0.503], ["Ga", 0.5, 0.0, 0.503], ["Ga", 0.6667, 0.3333, 0.503], ["Ga", 0.8333, 0.6667, 0.503], ["Ga", 0.8333, 0.1667, 0.503], ["N", 0.1667, 0.6667, 0.4889], ["N", 0.3333, 1.0, 0.4889], ["N", 0.1667, 0.1667, 0.4889], ["N", 0.3333, 0.5, 0.4889], ["N", 0.5, 0.8333, 0.4889], ["N", 0.5, 0.3333, 0.4889], ["N", 0.6667, 0.6667, 0.4889], ["N", 0.8333, 1.0, 0.4889], ["N", 0.6667, 0.1667, 0.4889], ["N", 0.8333, 0.5, 0.4889], ["N", 0.0, 0.8333, 0.4889], ["N", 1.0, 0.3333, 0.4889], ["Ga", 0.1667, 0.6667, 0.4458], ["Ga", 0.3333, 1.0, 0.4458], ["Ga", 0.1667, 0.1667, 0.4458], ["Ga", 0.3333, 0.5, 0.4458], ["Ga", 0.5, 0.8333, 0.4458], ["Ga", 0.5, 0.3333, 0.4458], ["Ga", 0.6667, 0.6667, 0.4458], ["Ga", 0.8333, 1.0, 0.4458], ["Ga", 0.6667, 0.1667, 0.4458], ["Ga", 0.8333, 0.5, 0.4458], ["Ga", 0.0, 0.8333, 0.4458], ["Ga", 1.0, 0.3333, 0.4458], ["N", 0.0, 0.5, 0.4318], ["N", 0.1667, 0.8333, 0.4318], ["N", 0.0, 0.0, 0.4318], ["N", 0.1667, 0.3333, 0.4318], ["N", 0.3333, 0.6667, 0.4318], ["N", 0.3333, 0.1667, 0.4318], ["N", 0.5, 0.5, 0.4318], ["N", 0.6667, 0.8333, 0.4318], ["N", 0.5, 0.0, 0.4318], ["N", 0.6667, 0.3333, 0.4318], ["N", 0.8333, 0.6667, 0.4318], ["N", 0.8333, 0.1667, 0.4318], ["Ga", 0.0, 0.5, 0.3887], ["Ga", 0.1667, 0.8333, 0.3887], ["Ga", 0.0, 0.0, 0.3887], ["Ga", 0.1667, 0.3333, 0.3887], ["Ga", 0.3333, 0.6667, 0.3887], ["Ga", 0.3333, 0.1667, 0.3887], ["Ga", 0.5, 0.5, 0.3887], ["Ga", 0.6667, 0.8333, 0.3887], ["Ga", 0.5, 0.0, 0.3887], ["Ga", 0.6667, 0.3333, 0.3887], ["Ga", 0.8333, 0.6667, 0.3887], ["Ga", 0.8333, 0.1667, 0.3887], ["N", 0.1667, 0.6667, 0.3746], ["N", 0.3333, 1.0, 0.3746], ["N", 0.1667, 0.1667, 0.3746], ["N", 0.3333, 0.5, 0.3746], ["N", 0.5, 0.8333, 0.3746], ["N", 0.5, 0.3333, 0.3746], ["N", 0.6667, 0.6667, 0.3746], ["N", 0.8333, 1.0, 0.3746], ["N", 0.6667, 0.1667, 0.3746], ["N", 0.8333, 0.5, 0.3746], ["N", 0.0, 0.8333, 0.3746], ["N", 1.0, 0.3333, 0.3746], ["H", 0.3333, 1.0, 0.3522], ["H", 0.1667, 0.1667, 0.3522], ["H", 0.3333, 0.5, 0.3522], ["H", 0.5, 0.8333, 0.3522], ["H", 0.6667, 0.6667, 0.3522], ["H", 0.6667, 0.1667, 0.3522], ["H", 0.8333, 0.5, 0.3522], ["H", 0.0, 0.8333, 0.3522], ["H", 1.0, 0.3333, 0.3522], ["Ga", 0.9979, 0.5041, 0.9983], ["Ga", 0.1694, 0.8394, 0.0002], ["Ga", 0.9982, 0.0044, 0.999], ["Ga", 0.1673, 0.3333, 0.0022], ["Ga", 0.3356, 0.6637, 0.9994], ["Ga", 0.3297, 0.1673, 0.9994], ["Ga", 0.5021, 0.5011, 0.0028], ["Ga", 0.6706, 0.8334, 0.0016], ["Ga", 0.5004, 0.0016, 0.0015], ["Ga", 0.6709, 0.3344, 0.0012], ["Ga", 0.8313, 0.6607, 0.0006], ["Ga", 0.8318, 0.1634, 0.9996], ["N", 0.1701, 0.6702, 0.0128], ["N", 0.3339, 0.0034, 0.0144], ["N", 0.1649, 0.1656, 0.0151], ["N", 0.3339, 0.4999, 0.0156], ["N", 0.5011, 0.8327, 0.0135], ["N", 0.4996, 0.3313, 0.0135], ["N", 0.6682, 0.6671, 0.0158], ["N", 0.8336, 0.0008, 0.0151], ["N", 0.6682, 0.1657, 0.0153], ["N", 0.8346, 0.4994, 0.0157], ["N", 0.9988, 0.8349, 0.0125], ["N", 0.9983, 0.3352, 0.0123], ["Ga", 0.1671, 0.6669, 0.0563], ["Ga", 0.3333, 0.0007, 0.0572], ["Ga", 0.1663, 0.166, 0.0573], ["Ga", 0.3334, 0.5004, 0.0578], ["Ga", 0.5, 0.833, 0.0568], ["Ga", 0.4998, 0.3324, 0.0569], ["Ga", 0.6674, 0.667, 0.0579], ["Ga", 0.8338, 0.0005, 0.0574], ["Ga", 0.6673, 0.1666, 0.0574], ["Ga", 0.8337, 0.5, 0.0576], ["Ga", 0.9995, 0.8339, 0.0563], ["Ga", 0.999, 0.3338, 0.0563], ["N", 0.0, 0.5, 0.0712], ["N", 0.1667, 0.8333, 0.0712], ["N", 0.0, 0.0, 0.0712], ["N", 0.1667, 0.3333, 0.0712], ["N", 0.3333, 0.6667, 0.0712], ["N", 0.3333, 0.1667, 0.0712], ["N", 0.5, 0.5, 0.0712], ["N", 0.6667, 0.8333, 0.0712], ["N", 0.5, 0.0, 0.0712], ["N", 0.6667, 0.3333, 0.0712], ["N", 0.8333, 0.6667, 0.0712], ["N", 0.8333, 0.1667, 0.0712], ["Ga", 0.0, 0.5, 0.1143], ["Ga", 0.1667, 0.8333, 0.1143], ["Ga", 0.0, 0.0, 0.1143], ["Ga", 0.1667, 0.3333, 0.1143], ["Ga", 0.3333, 0.6667, 0.1143], ["Ga", 0.3333, 0.1667, 0.1143], ["Ga", 0.5, 0.5, 0.1143], ["Ga", 0.6667, 0.8333, 0.1143], ["Ga", 0.5, 0.0, 0.1143], ["Ga", 0.6667, 0.3333, 0.1143], ["Ga", 0.8333, 0.6667, 0.1143], ["Ga", 0.8333, 0.1667, 0.1143], ["N", 0.1667, 0.6667, 0.1284], ["N", 0.3333, 1.0, 0.1284], ["N", 0.1667, 0.1667, 0.1284], ["N", 0.3333, 0.5, 0.1284], ["N", 0.5, 0.8333, 0.1284], ["N", 0.5, 0.3333, 0.1284], ["N", 0.6667, 0.6667, 0.1284], ["N", 0.8333, 1.0, 0.1284], ["N", 0.6667, 0.1667, 0.1284], ["N", 0.8333, 0.5, 0.1284], ["N", 0.0, 0.8333, 0.1284], ["N", 1.0, 0.3333, 0.1284], ["Ga", 0.1667, 0.6667, 0.1714], ["Ga", 0.3333, 1.0, 0.1714], ["Ga", 0.1667, 0.1667, 0.1714], ["Ga", 0.3333, 0.5, 0.1714], ["Ga", 0.5, 0.8333, 0.1714], ["Ga", 0.5, 0.3333, 0.1714], ["Ga", 0.6667, 0.6667, 0.1714], ["Ga", 0.8333, 1.0, 0.1714], ["Ga", 0.6667, 0.1667, 0.1714], ["Ga", 0.8333, 0.5, 0.1714], ["Ga", 0.0, 0.8333, 0.1714], ["Ga", 1.0, 0.3333, 0.1714], ["N", 0.0, 0.5, 0.1855], ["N", 0.1667, 0.8333, 0.1855], ["N", 0.0, 0.0, 0.1855], ["N", 0.1667, 0.3333, 0.1855], ["N", 0.3333, 0.6667, 0.1855], ["N", 0.3333, 0.1667, 0.1855], ["N", 0.5, 0.5, 0.1855], ["N", 0.6667, 0.8333, 0.1855], ["N", 0.5, 0.0, 0.1855], ["N", 0.6667, 0.3333, 0.1855], ["N", 0.8333, 0.6667, 0.1855], ["N", 0.8333, 0.1667, 0.1855], ["Ga", 0.0, 0.5, 0.2285], ["Ga", 0.1667, 0.8333, 0.2285], ["Ga", 0.0, 0.0, 0.2285], ["Ga", 0.1667, 0.3333, 0.2285], ["Ga", 0.3333, 0.6667, 0.2285], ["Ga", 0.3333, 0.1667, 0.2285], ["Ga", 0.5, 0.5, 0.2285], ["Ga", 0.6667, 0.8333, 0.2285], ["Ga", 0.5, 0.0, 0.2285], ["Ga", 0.6667, 0.3333, 0.2285], ["Ga", 0.8333, 0.6667, 0.2285], ["Ga", 0.8333, 0.1667, 0.2285], ["N", 0.1667, 0.6667, 0.2426], ["N", 0.3333, 1.0, 0.2426], ["N", 0.1667, 0.1667, 0.2426], ["N", 0.3333, 0.5, 0.2426], ["N", 0.5, 0.8333, 0.2426], ["N", 0.5, 0.3333, 0.2426], ["N", 0.6667, 0.6667, 0.2426], ["N", 0.8333, 1.0, 0.2426], ["N", 0.6667, 0.1667, 0.2426], ["N", 0.8333, 0.5, 0.2426], ["N", 0.0, 0.8333, 0.2426], ["N", 1.0, 0.3333, 0.2426], ["H", 0.3333, 1.0, 0.2651], ["H", 0.1667, 0.1667, 0.2651], ["H", 0.3333, 0.5, 0.2651], ["H", 0.5, 0.8333, 0.2651], ["H", 0.6667, 0.6667, 0.2651], ["H", 0.6667, 0.1667, 0.2651], ["H", 0.8333, 0.5, 0.2651], ["H", 0.0, 0.8333, 0.2651], ["H", 1.0, 0.3333, 0.2651], ["O", 0.744, 0.3026, 0.8558], ["Al", 0.6265, 0.3559, 0.8416], ["Al", 0.1544, 0.9849, 0.6723], ["O", 0.6905, 0.3149, 0.9621], ["O", 0.8787, 0.9152, 0.7119], ["O", 0.9904, 0.0482, 0.9597], ["O", 0.1927, 0.5127, 0.8723], ["O", 0.0615, 0.2299, 0.9125], ["O", 0.2634, 0.3066, 0.7412], ["O", 0.9682, 0.2171, 0.7551], ["O", 0.9876, 0.5416, 0.9596], ["O", 0.7096, 0.3592, 0.6567], ["Al", 0.5399, 0.6979, 0.6876], ["O", 0.8034, 0.1642, 0.6558], ["Al", 0.3542, 0.0811, 0.7211], ["O", 0.3535, 0.9854, 0.9078], ["O", 0.7696, 0.0951, 0.7089], ["Al", 0.1967, 0.7243, 0.8234], ["O", 0.6631, 0.9467, 0.9153], ["Al", 0.848, 0.2439, 0.7325], ["Al", 0.9577, 0.7027, 0.779], ["O", 0.1535, 0.7439, 0.8596], ["O", 0.8687, 0.7519, 0.8055], ["Al", 0.2497, 0.9256, 0.7752], ["O", 0.4713, 0.1294, 0.8543], ["Al", 0.0801, 0.6961, 0.9402], ["O", 0.7057, 0.8254, 0.9612], ["Al", 0.4106, 0.2961, 0.7555], ["Al", 0.3481, 0.8664, 0.6731], ["Al", 0.8209, 0.1987, 0.8461], ["O", 0.5789, 0.4653, 0.7576], ["Al", 0.9574, 0.5744, 0.7097], ["Al", 0.6078, 0.1514, 0.8768], ["O", 0.8684, 0.9697, 0.8067], ["O", 0.646, 0.5126, 0.8263], ["Al", 0.7418, 0.9392, 0.7254], ["Sm", 0.7847, 0.4597, 0.9222], ["O", 0.9877, 0.944, 0.6576], ["O", 0.3582, 0.0991, 0.7604], ["O", 0.1978, 0.6833, 0.9173], ["O", 0.9829, 0.6038, 0.7481], ["Al", 0.2041, 0.5457, 0.6781], ["O", 0.6649, 0.6546, 0.7008], ["O", 0.8045, 0.6544, 0.6547], ["O", 0.282, 0.1027, 0.8168], ["O", 0.3517, 0.6438, 0.9591], ["O", 0.5785, 0.4095, 0.8763], ["O", 0.9644, 0.4464, 0.8967], ["Al", 0.1082, 0.611, 0.8852], ["O", 0.5901, 0.683, 0.7912], ["O", 0.3164, 0.7028, 0.6566], ["O", 0.3884, 0.3601, 0.7939], ["Al", 0.2603, 0.0162, 0.9344], ["O", 0.7023, 0.8063, 0.8539], ["O", 0.7272, 0.2505, 0.7539], ["Al", 0.5548, 0.5115, 0.7947], ["Al", 0.77, 0.8107, 0.783], ["O", 0.4574, 0.7782, 0.88], ["O", 0.5167, 0.981, 0.6561], ["Al", 0.6676, 0.6588, 0.9477], ["O", 0.6699, 0.834, 0.6583], ["O", 0.2688, 0.2639, 0.8582], ["O", 0.5178, 0.4658, 0.6586], ["Al", 0.1581, 0.6297, 0.7482], ["O", 0.8327, 0.2065, 0.8079], ["Al", 0.0265, 0.0901, 0.8862], ["O", 0.3694, 0.5633, 0.6941], ["Al", 0.8768, 0.8524, 0.8372], ["O", 0.5029, 0.0146, 0.9611], ["O", 0.9101, 0.3775, 0.706], ["O", 0.0243, 0.9814, 0.8572], ["O", 0.1736, 0.3816, 0.6598], ["O", 0.5085, 0.5243, 0.9621], ["O", 0.7941, 0.123, 0.9592], ["Al", 0.682, 0.4955, 0.673], ["O", 0.1803, 0.8593, 0.9584], ["O", 0.9765, 0.7544, 0.7002], ["Sm", 0.4216, 0.834, 0.9266], ["Al", 0.2563, 0.2441, 0.8193], ["Al", 0.641, 0.8896, 0.8777], ["Al", 0.8537, 0.3361, 0.6698], ["Al", 0.869, 0.7723, 0.8988], ["O", 0.17, 0.0227, 0.7104], ["O", 0.2026, 0.8689, 0.6559], ["O", 0.2881, 0.8, 0.7589], ["O", 0.1165, 0.2442, 0.7992], ["O", 0.3497, 0.4202, 0.9127], ["O", 0.6591, 0.2127, 0.9117], ["Al", 0.1481, 0.1835, 0.9408], ["Al", 0.6676, 0.0013, 0.6762], ["O", 0.8249, 0.7247, 0.753], ["O", 0.3759, 0.9561, 0.7048], ["O", 0.1995, 0.5112, 0.7622], ["O", 0.7659, 0.5008, 0.7069], ["O", 0.1654, 0.0719, 0.9104], ["Al", 0.0554, 0.3535, 0.8885], ["Al", 0.6583, 0.1537, 0.9468], ["O", 0.7101, 0.9103, 0.7619], ["O", 0.8443, 0.7037, 0.8632], ["O", 0.3305, 0.6792, 0.8234], ["O", 0.1445, 0.615, 0.707], ["Al", 0.6845, 0.1981, 0.7887], ["Al", 0.8524, 0.7955, 0.6806], ["Al", 0.1555, 0.3395, 0.764], ["O", 0.2026, 0.3412, 0.9624], ["O", 0.0053, 0.4904, 0.6563], ["Al", 0.9334, 0.1374, 0.7922], ["O", 0.79, 0.6206, 0.9618], ["O", 0.081, 0.8787, 0.7634], ["O", 0.8876, 0.9402, 0.9069], ["Al", 0.009, 0.88, 0.7286], ["O", 0.9708, 0.7066, 0.9139], ["O", 0.4666, 0.5516, 0.859], ["Al", 0.3463, 0.4879, 0.9462], ["Al", 0.3632, 0.6297, 0.8578], ["Sm", 0.317, 0.3326, 0.6912], ["O", 0.2984, 0.9015, 0.8119], ["Sm", 0.4729, 0.807, 0.7841], ["Al", 0.6539, 0.6127, 0.8599], ["O", 0.4484, 0.2629, 0.7166], ["O", 0.5879, 0.2668, 0.8068], ["O", 0.5491, 0.0286, 0.797], ["O", 0.9667, 0.2104, 0.8635], ["O", 0.2815, 0.1499, 0.6577], ["Al", 0.8129, 0.9847, 0.9392], ["Al", 0.4051, 0.3935, 0.8793], ["Al", 0.704, 0.5783, 0.7323], ["Sm", 0.2337, 0.9876, 0.8644], ["O", 0.5808, 0.8551, 0.7051], ["Al", 0.44, 0.0903, 0.815], ["O", 0.6927, 0.6513, 0.91], ["O", 0.0589, 0.6565, 0.8003], ["O", 0.2873, 0.1498, 0.9594], ["O", 0.6752, 0.0487, 0.8614]]}, "definitions": "The barrier for holes is the channel's valence edge less the insulator's, and that for electrons is the insulator's conduction edge less the channel's. By our own rule, the glass's valence edge passes over one filled level for every 20 anions, which in oxides usually puts it 0.2 to 0.7 eV under the highest, and with nitrogen can put it further. Its conduction edge passes over up to as many empty levels that are spread over fewer than ten atoms.", "run_times": ["r²SCAN and HSE06 on the channel's crystal in our DFT code (4 atoms): 11 s on 16 vCPUs (Intel Xeon).", "melt, quench and vibrations of the glass with PET-MAD, 6 runs (120 atoms): 2,503 to 2,687 s each on 4 vCPUs (AMD EPYC).", "r²SCAN relaxation of the glass in our DFT code, 6 runs (120 atoms): 153 to 387 s each on 16 vCPUs (AMD EPYC, Intel Xeon).", "levels of the glass in our DFT code, once with HSE06 and twice with dielectric-dependent PBE0, 6 runs (120 atoms): 153 to 725 s each on 16 vCPUs (AMD EPYC, Intel Xeon).", "melt and quench of the insulator on the channel with PET-MAD, 10 runs (302 atoms): 1,101 to 1,780 s each on 16 vCPUs (AMD EPYC, Intel Xeon).", "r²SCAN relaxation of the stack in our DFT code, 10 runs (392 atoms): 353 to 1,156 s each on 16 vCPUs (AMD EPYC, Intel Xeon)."]}